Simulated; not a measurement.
{"subject": "a clean grain boundary", "material": "Al (fcc)", "boundary": "Σ9 (221)[1-10] symmetric tilt boundary", "method": "Plane-wave PAW DFT in our DFT code, at 0 K, without vibrations or spin–orbit coupling. The cell is a periodic bicrystal of 40 atoms, with two equivalent boundaries about 14 Å apart. r²SCAN relaxed its atoms (to 0.01 eV/Å, from a shaken start in place of the program's test for saddles) and its third vector, with the other two held at r²SCAN's bulk lattice. The boundary's energy is the bicrystal's excess over the perfect crystal, on the same k-points in the plane. The work of separation is the energy to part one boundary into two faces in the same repeat, so it has no plastic work and no larger reconstruction. The faces are as the cut leaves them, and may keep part of the boundary. r²SCAN relaxed the faces on a coarser mesh, and their energy is on the bicrystal's. The values in PBEsol and RPBE are single points on r²SCAN's structures, scaled evenly to each method's own bulk volume. The bicrystal's mesh has 456 k-points, a Gaussian smearing of 0.15 eV is extrapolated to none, and the smooth cutoff's middle is 450 eV in r²SCAN, 450 eV in PBEsol and 450 eV in RPBE. The search for lower electronic states was on for these energies.", "search": "Potentials only proposed the structures. 1,382 trials, many with annealing, varied the grains' slide and the boundary's number of atoms, in repeats of up to 4 coincidence cells. Most ran on the learned potential NEP89, and the learned potential PET-MAD ranked the best. The first two searches, which were independent, ended on the same energy. r²SCAN relaxed 6 candidates, and this is the lowest that ended soundly, or the simplest within 0.003 J/m² plus 0.7% of it. The cut is the weakest that the potential found among 19 flat and wavy ones.", "lab_check": "This sort missed its lab check, of clean boundaries in metals. The median of three of our higher-energy boundaries stood for a polycrystal. The energies were measured hot, and ours are at 0 K. Works of separation are unchecked.", "our_tests": "These are of samples from all our crystals. Of 62 boundaries searched again, about three times as long and from other seeds, 4 fell by 3 to 5% in energy and no other by over 1%. In 30, grains 1.7 times as thick changed the energy by 1.3% on average (at most 6.5%), and the excess volume by 0.03 Å (10% of its mean). Relaxing 13 again, with no symmetry and the program's own tolerances and test for saddles, left 12 within 0.5%, while one grain of the other transformed. On six, VASP's r²SCAN was within 3% of our DFT code's in the work of separation, and in the energy within 4%, or 0.003 J/m² for a twin of 0.02.", "geometry": {"relation": "The upper grain is the lower one turned by 180° about the boundary's normal.", "disorientation_deg": 38.9, "lower_grain's_directions": {"x": "[1-10]", "y": "[11-4]"}, "r²SCAN_lattice_constants_A": [3.995, 3.995, 3.995], "in_series": ["symmetric tilt about [1-10], at 141.1° (the tilt angle, which is 0° on (001))", "the misorientation of the (114) twin, on other planes through [1-10], at 90.0° (the plane's inclination to (114))"]}, "boundary_energy_J_m2": {"r²SCAN": 0.585, "PBEsol": 0.518, "RPBE": 0.45}, "work_of_separation_J_m2": {"r²SCAN": 1.55, "PBEsol": 1.7, "RPBE": 1.27}, "agreement": "The methods agree on the sign of the boundary's energy, and span 23% of r²SCAN's value. The methods agree on the sign of the work of separation, and span 28% of r²SCAN's value.", "r²SCAN_form": {"about": "A bond joins atoms within 3.41 Å. An atom is disturbed if its nearest shells, of twelve or more atoms, lie, as a root mean square, over a tenth of the shortest bond from their places in either grain. A hole's radius is the distance from its middle to the nearest nucleus. Counts are for one boundary.", "excess_volume_A3_per_A2": 0.42, "repeat_in_coincidence_cells": 1, "repeat's_area_A2": 23.9, "the_boundary's_plane_is": "a glide plane", "disturbed_atoms_per_nm2": 33.4, "net_bonds_missing_per_nm2": 25.1, "bonds_cut_in_separation_per_nm2": 25.1, "shortest_distances_A": {"bicrystal": {"Al–Al": 2.68}, "bulk": {"Al–Al": 2.82}}, "roomiest_hole's_radius_A": {"bicrystal": 2.22, "bulk": 2.0}}, "r²SCAN_sites": {"about": "The 4 most disturbed of the boundary's unlike sites, and then the bulk's.", "columns": ["element", "height_over_the_boundary_A", "in_each_repeat", "bonds", "shortest_bond_A", "mean_bond_A", "voronoi_volume_A3"], "rows": [["Al", 0.6, 2, 10, 2.68, 2.79, 16.9], ["Al", 1.79, 2, 11, 2.8, 2.84, 17.2], ["Al", 1.24, 2, 10, 2.68, 2.8, 17.5], ["Al", 2.51, 2, 11, 2.79, 2.82, 17.0], ["Al", "bulk", null, 12, 2.82, 2.82, 15.9]]}, "r²SCAN_other_forms": [{"repeat_in_coincidence_cells": 1, "boundary_energy_J_m2": 0.599, "excess_volume_A3_per_A2": 0.52}], "r²SCAN_structure": {"about": "The relaxed bicrystal, in Cartesian Å. One boundary lies at z = 13.73, and the other at about 0.", "cell": [[2.825, 0.0, 0.0], [0.0, 8.474, 0.0], [0.0, 0.0, 27.466]], "atoms": ["Al 1.41 5.20 0.60", "Al 0.00 7.48 1.24", "Al 1.41 1.44 1.79", "Al 0.00 3.75 2.51", "Al 1.41 6.11 3.25", "Al 0.00 0.01 3.85", "Al 1.41 2.35 4.53", "Al 0.00 4.69 5.20", "Al 1.41 7.07 5.86", "Al 0.00 0.94 6.53", "Al 1.41 3.29 7.20", "Al 0.00 5.64 7.87", "Al 1.41 8.02 8.53", "Al 0.00 1.89 9.21", "Al 1.41 4.22 9.89", "Al 0.00 6.60 10.49", "Al 1.41 0.49 11.22", "Al 0.00 2.80 11.94", "Al 1.41 5.23 12.50", "Al 0.00 7.51 13.13", "Al 1.41 3.27 14.33", "Al 0.00 0.99 14.97", "Al 1.41 7.03 15.53", "Al 0.00 4.73 16.25", "Al 1.41 2.36 16.98", "Al 0.00 8.46 17.58", "Al 1.41 6.13 18.26", "Al 0.00 3.78 18.93", "Al 1.41 1.40 19.60", "Al 0.00 7.53 20.26", "Al 1.41 5.18 20.94", "Al 0.00 2.83 21.60", "Al 1.41 0.45 22.26", "Al 0.00 6.58 22.94", "Al 1.41 4.25 23.62", "Al 0.00 1.87 24.22", "Al 1.41 7.98 24.95", "Al 0.00 5.68 25.67", "Al 1.41 3.25 26.23", "Al 0.00 0.97 26.87"]}, "run_times": ["search for the boundary's low forms, on the learned potential NEP89 (in LAMMPS) and the learned potential PET-MAD, 2 runs: 400 to 506 s each on 16 vCPUs (AMD EPYC).", "r²SCAN relaxation of the bulk, in our DFT code (1 atoms): 8 s on 16 vCPUs (AMD EPYC).", "r²SCAN relaxation of one form of the boundary, with single points of it and of the perfect crystal, in our DFT code, 6 runs (21 to 84 atoms): 67 to 95 s each on 16 vCPUs (AMD EPYC).", "search for the boundary's lowest vacancy and self-interstitial, on the search's potentials (160 atoms): 70 s on 16 vCPUs (Intel Xeon).", "r²SCAN relaxation of the boundary's supercell, in our DFT code, 3 runs (158 to 160 atoms): 17 to 37 s each on 16 vCPUs (AMD EPYC).", "search for the weakest cut, on the learned potential PET-MAD (40 atoms): 52 s on 16 vCPUs (AMD EPYC).", "r²SCAN relaxation and single point of the cleaved cell, in our DFT code (40 atoms): 82 s on 16 vCPUs (AMD EPYC).", "r²SCAN single points of the bicrystal and the perfect crystal, in our DFT code, 2 runs (40 to 42 atoms): 61 to 132 s each on 16 vCPUs (AMD EPYC).", "PBEsol relaxation of the bulk, in our DFT code (1 atoms): 8 s on 16 vCPUs (AMD EPYC).", "PBEsol single points of the bicrystal and the perfect crystal, in our DFT code (40 atoms): 97 s on 16 vCPUs (AMD EPYC).", "PBEsol single point of the cleaved cell, in our DFT code (40 atoms): 45 s on 16 vCPUs (AMD EPYC).", "RPBE relaxation of the bulk, in our DFT code (1 atoms): 9 s on 16 vCPUs (AMD EPYC).", "RPBE single points of the bicrystal and the perfect crystal, in our DFT code (40 atoms): 119 s on 16 vCPUs (AMD EPYC).", "RPBE single point of the cleaved cell, in our DFT code (40 atoms): 50 s on 16 vCPUs (AMD EPYC)."]}